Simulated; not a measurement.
{"formula": "RbSm2CuS4", "space_group": "Cmcm", "property": "effective masses", "method": {"name": "r²SCAN without spin–orbit coupling or phonons, as the bare bands' conductivity masses, averaged over each edge's carriers at 300 K", "program": "Our DFT code and BoltzTraP2 26.3.1", "known_error": "We have no test with 4f electrons in the core, and in our tests against HSE06 with spin–orbit coupling, r²SCAN's mean masses were 8% off for the electrons of 12 semiconductors and 13% off for the holes of nine, which were mostly too light."}, "notes": ["A carrier's mass is the harmonic mean over directions.", "The distance to the next band is the least at one k-point, among the states within 0.1 eV of the edge.", "Real 4f levels, which are left out, can lie within the gap, and then take the place of a band edge.", "Coordinates of k are in the reciprocal axes of the conventional cell.", "The remaining notes are on the crystal's structure and ground state.", "Sm is calculated as trivalent, with its 4f electrons held in the core, so their moment and levels are left out. Its PAW file is pslibrary's, regenerated with an added f projector that was set by agreement with VASP.", "Sm's empty 4f level may really lie below the conduction band, and narrow the gap.", "r²SCAN puts Cu's and Ag's filled d levels too high, so such a compound's gap is typically 0.6 to 1.1 eV too narrow, and can close."], "structure": {"cell": {"a": 4.04, "b": 13.947, "c": 13.92}, "sites": [["Rb", "4c", 0, 0.1059, 0.25], ["Sm", "8f", 0, 0.3654, 0.0615], ["Cu", "4c", 0, 0.8346, 0.25], ["S", "4a", 0, 0, 0], ["S", "4c", 0, 0.4236, 0.25], ["S", "8f", 0, 0.2605, 0.6118]], "relaxed_in": "r²SCAN", "starting_structure": "a measured one from the Crystallography Open Database"}, "values": {"electron_mass_mₑ": 0.64, "electron_masses_by_direction_mₑ": {"along a": 0.32, "along b": 0.94, "along c": 2.2}, "electron_density_of_states_mass_mₑ": 0.85, "effective_density_of_conduction_states_at_300_K_per_cm3": 2e+19, "conduction_bottom_at": "zone-boundary point k = (0, 1, 0)", "distance_to_the_next_conduction_band_eV": 0.0, "hole_mass_mₑ": 1.5, "hole_masses_by_direction_mₑ": {"along a": 0.69, "along c": 2.2, "along b": 6.6}, "hole_density_of_states_mass_mₑ": 1.7, "effective_density_of_valence_states_at_300_K_per_cm3": 5.6e+19, "valence_top_at": "Γ", "distance_to_the_next_valence_band_eV": 0.0}, "ground_state": {"method": "r²SCAN", "program": "our DFT code", "energy_above_hull_meV_per_atom": 0, "magnetic_order_without_4f_moments": "none"}, "run_times": {"this_property": ["Our DFT code, r²SCAN single point with band energies, 6 runs (16 atoms, 24 k-points): from 5 s (bands at 40 k-points) to 21 s (bands at 242 k-points) on 16 vCPUs (AMD EPYC), summing to 89 s.", "BoltzTraP2, band interpolation and Boltzmann transport (16 atoms, 7 bands, 477 irreducible k-points): 16 s on 4 vCPUs (AMD EPYC).", "Together these used 25 vCPU-minutes."]}}